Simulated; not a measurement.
{"formula": "GaAl4Sb5", "space_group": "Imm2", "property": "point defect", "of": {"defect": "Mn on Ga's site"}, "method": {"name": "r²SCAN+rVV10 supercell at one k-point, searched from several starting structures in PBEsol, corrected for its size, and set against HSE06's band edges", "program": "VASP 6.6.1, with our DFT code for the band edges and the permittivity, and pydefect 0.10.1 for the correction", "known_error": "Twenty-nine levels of Ti to Cu, nearly all in tetrahedral semiconductors, were 0.2 eV from measured ones on average, but both in gaps of over 3.5 eV were 0.8 too high; formation energies were 0.5 eV off for Schottky and Frenkel pairs, nearly all in halides, and a like calculation of neutral oxygen vacancies was 0.8 eV off."}, "notes": ["Charges from +4 to −2 were calculated, in a supercell of 50 atoms whose images lie 10.7 Å apart. There, at one mean-value k-point, away from Γ, VASP relaxed 36 defect structures with PBEsol, and then, with r²SCAN+rVV10, the best at each charge that the defect held. A relaxation stops, often at its first step in the second functional, once it is predicted to gain under 4 meV more in the first or 8 meV in the second, and that gain is counted. One that runs out of steps may have up to 50 meV left. The size correction (after Kumagai and Oba) uses a static permittivity of 12.2 to 12.3 by axis.", "Where Mn has a partly filled d or f shell, its levels are less sure, since r²SCAN misplaces such a shell.", "The remaining notes are on the crystal's structure and ground state.", "The gap in r²SCAN+rVV10 is typically 20 to 30% too narrow, by our tests.", "With spin–orbit coupling a gap in r²SCAN+rVV10 is usually too narrow, so it needn't be nearer the real one than the gap without."], "caution": "Some of these results are doubtful; see the notes after them.", "structure": {"cell": {"a": 4.35, "b": 21.729, "c": 6.142}, "sites": [["Ga", "2a", 0, 0, 0], ["Al", "4d", 0, 0.1996, 0.0005], ["Al", "4d", 0, 0.4004, 0.0001], ["Sb", "2b", 0, 0.5, 0.7476], ["Sb", "4d", 0, 0.0994, 0.7503], ["Sb", "4d", 0, 0.2999, 0.7506]], "relaxed_in": "r²SCAN+rVV10", "starting_structure": "a calculated one from the Materials Project"}, "values": {"host_band_gap_eV": 1.6, "stable_charges": [0, -1], "further_charges_may_be_stable": true, "transition_levels": [{"charges": "0/-1", "above_valence_band_eV": 0.22, "below_conduction_band_eV": 1.38}], "formation_energy_with_fermi_level_at_valence_band_top_eV": {"0": 1.13, "-1": 1.34, "-2": 3.49}, "formation_energy_with_fermi_level_in_mid_gap_eV": 0.54, "growth_for_these_energies": {"favours_the_defect": "most", "chemical_potentials_from_elements_at_0_K_eV": {"Mn": -0.33, "Ga": -0.26}, "in_equilibrium_with": ["solid AlSb from the Materials Project", "solid MnSb from the Materials Project"]}, "unpaired_electrons": {"0": 4, "-1": 5}}, "ground_state": {"method": "r²SCAN+rVV10", "program": "our DFT code", "energy_above_hull_meV_per_atom": 1, "magnetic_order": "none"}, "notes_on_the_results": {"notes": ["Aligned by the mean electrostatic potential, HSE06's valence-band top lies 0.19 eV below r²SCAN+rVV10's, and its conduction-band bottom 0.15 eV above r²SCAN+rVV10's, whose gap is 1.26 eV with the supercell's settings. These values leave out spin–orbit coupling, which narrows the ground state's gap by 0.22 eV. Unless it is said below, a deep level stays put while those edges move, so its depth changes by that edge's shift.", "At a charge of 0 the hole has a wide orbital made of the band's own states, so that hole's energy is counted from the valence-band top, and moves with it from r²SCAN to HSE06.", "At a charge of 0, with four unpaired electrons and 89% of the atoms' spin on one Mn, it has 4 Sb at 2.67 Å, where Ga had 4 Sb at 2.65 Å. At a charge of −1, with five unpaired electrons and 96% of the atoms' spin on one Mn, it has 4 Sb at 2.68 Å, where Ga had 4 Sb at 2.65 Å.", "These energies put the crystal 1 meV per atom above its competing phases of other formulas, which is within the functional's error, so it is taken as level with them, which narrows the chemical potentials' range or fixes them.", "The following capture's numbers are only for information, and aren't settled, since a carrier has a wide orbital, which so small a cell confines. At a charge of 0 the defect can capture an electron from the conduction-band bottom, which frees 1.38 eV. The atoms then move, by 1.4 amu^½ Å in mass-weighted distance, and give 0.06 eV to phonons, so the emission peaks at 1.32 eV. They relax too little within the cell for the phonons' energy to be told from noise, but by a classical estimate the band is 0.13 eV wide at half its height at 300 K. As it came, that energy is 29 meV, for a Huang–Rhys factor of 2.1, which is only for information. The two states' parabolas cross 7.3 eV up, which is the classical barrier to capture without light. Any error in HSE06's gap passes into these energies.", "These further numbers aren't settled. A state at a charge of +1 isn't counted, since a carrier is too loosely held for this method to be trusted on its energy. If it is counted, then by r²SCAN+rVV10's own states, at +4, +2, +1, 0, −1 and −2, (+1/0) lies 0.03 eV above the valence-band top. A carrier in a wide orbital is counted from its band edge there, and moves with it from r²SCAN to HSE06. The energy of so spread a hole depends on the cell. At its one k-point, the perfect crystal's highest filled level lies 0.14 eV below the valence-band top.", "With the Fermi level at the valence-band top, the formation energy is 5.27 eV at a charge of +4. By these runs that charge is never stable, and in a larger cell the defect may not keep it.", "Elemental Mn is taken as antiferromagnetic, body-centred cubic δ-Mn. That came out below α-Mn, the real form at room temperature, in the collinear magnetic orders that we calculated. With the Fermi level less than 0.26 eV below the conduction-band bottom its energy is below zero, so it would form until it had pushed the Fermi level back.", "At a charge of −2, where it isn't stable, the last carriers may be the band's own, which only so small a cell holds near the defect. Only the nearest neighbours are listed, so longer bonds may be left out."]}, "run_times": {"this_property": ["Our DFT code, r²SCAN single point, 2 runs (10 atoms): 7 s (36 k-points) and 18 s (200 k-points) on 4 vCPUs (Intel Xeon).", "Our DFT code, r²SCAN single point with band energies, 4 runs (10 atoms): from 9 s (36 k-points, bands at 10 k-points) to 20 s (36 k-points, bands at 62 k-points) on 4 vCPUs, summing to 60 s.", "Our DFT code, HSE06 single point with band energies (10 atoms, 64 k-points, bands at 3 k-points): 2.0 min on 16 vCPUs (AMD EPYC).", "Our DFT code, r²SCAN DFPT Γ-point phonons, permittivity and Born charges with their ground state (10 atoms, 64 k-points, 432-point k-mesh for the density and further k-points of its own for the field's response): 2.0 min on 16 vCPUs (AMD EPYC).", "pydefect, finite-size charge corrections, 36 runs: 2 to 3 s each on 4 vCPUs, summing to 82 s.", "Its runs, timed or not, include those on the perfect crystal, and any on an element, but not those behind its hull of competing phases."]}}